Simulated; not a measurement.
{"formula": "Pd5Al2Si", "space_group": "Pbam", "property": "plasma frequency and Fermi velocity", "method": {"name": "r²SCAN", "program": "The DFT code and BoltzTraP2 26.3.1", "known_error": "In our tests on 28 metals, its plasma frequencies missed the measured ones by 13% in the median and were mostly too high, most of all in the magnets Fe and FeSn, at 1.7 and 2.6 times the measured."}, "notes": ["BoltzTraP2 interpolated the bands from 1035 irreducible k-points. The sums over the Fermi surface are at 300 K, without spin–orbit coupling. The plasma frequency is Drude's, unscreened. All electrons are taken to have one mean free path λ, which isn't calculated. Correlations that make electrons heavier are left out."], "values": {"plasma_frequency_eV": 4.31, "rms_fermi_velocity_1e5_m_per_s": 5.36, "resistivity_times_mean_free_path_1e-16_ohm_m2": 15.0, "lowest_plasma_frequency_eV": 3.74, "highest_plasma_frequency_eV": 5.02, "resistivity_times_mean_free_path_along_best_axis_1e-16_ohm_m2": 11.4, "resistivity_times_mean_free_path_along_worst_axis_1e-16_ohm_m2": 18.5}, "structure": {"cell": {"a": 5.404, "b": 10.346, "c": 4.065}, "sites": [["Pd", "2a", 0, 0, 0], ["Pd", "4g", 0.1139, 0.2773, 0], ["Pd", "4h", 0.1766, 0.5995, 0.5], ["Al", "4h", 0.1379, 0.8519, 0.5], ["Si", "2c", 0, 0.5, 0]], "relaxed_in": "r²SCAN", "starting_structure": "a calculated one from the Alexandria database"}, "ground_state": {"method": "r²SCAN", "program": "dft", "energy_above_hull_meV_per_atom": 30, "magnetic_order": "none"}, "notes_on_the_results": {"notes": ["The plasma frequency is 5.02 eV along c, 4.05 along a and 3.74 along b, with a root mean square of 4.31. On their own k-mesh, these sums have 0.35 states per eV and atom at the Fermi level.", "The resistivity times λ is 11.4 × 10⁻¹⁶ Ω m² along c, 16.9 along a and 18.5 along b, with a harmonic mean of 15.0."]}, "run_times": {"this_property": ["r²SCAN single point with band energies, 8 runs (16 atoms, 210 k-points): from 13 s (bands at 72 k-points) to 31 s (bands at 320 k-points) on 16 vCPUs (AMD EPYC), summing to 3.2 min.", "BoltzTraP2, band interpolation and Boltzmann transport, 4 runs (16 atoms): from 4 s (7 bands, 72 irreducible k-points) to 10 s (9 bands, 1,035 irreducible k-points) on 4 vCPUs (AMD EPYC), summing to 29 s.", "Together these used 53 vCPU-minutes."]}}